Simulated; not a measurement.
{"formula": "Hf", "space_group": "P6_3/mmc", "property": "the elastic constants, and the bulk, shear and Young's moduli", "method": {"name": "small strains, starting from the crystal as relaxed in SCAN", "program": "VASP 6.6.1", "run_in": "SCAN", "as_run": ["VASP strained the relaxed crystal, in SCAN."], "in_general": "The cell is strained slightly along each independent direction, its atoms are relaxed, and the elastic constants are read from the stresses, in the ground state's own method and magnetic order. The moduli are Hill's means for a dense polycrystal at 0 K. They say how a perfect crystal gives at first, and nothing of when it yields or breaks. Our DFT code, VASP or ABINIT gives the forces and stresses, and our own scripts fit the constants to them. Outside our DFT code they also relax the atoms, and they correct VASP's stress for its cutoff."}, "notes": ["VASP strained the relaxed crystal, in SCAN."], "values": {"bulk_modulus_in_GPa": 113, "shear_modulus_in_GPa": 54, "Young's_modulus_in_GPa": 140}, "structure": {"cell": {"a": 3.158, "c": 4.979}, "sites": [["Hf", "2c", "1/3", "2/3", 0.25]], "relaxed_in": "SCAN", "starting_structure": "a measured one from the Crystallography Open Database"}, "notes_on_the_results": {"notes": ["Elastic constants in GPa (atoms relaxed under strains of about 2%, x along a and y in the plane of a and b): C₁₁ = 186, C₁₂ = 74.1, C₁₃ = 74.7, C₃₃ = 200, C₄₄ = 49.3.", "A polycrystal, by Hill's mean: bulk modulus 113 GPa, shear modulus 54.0 GPa, Young's modulus 140 GPa, Poisson's ratio 0.29."]}, "run_times": {"this_calculation": ["The learned potential PET-OMat, finite-difference Hessian to precondition DFT's relaxation, 4 runs (2 atoms): 1 to 8 s each on 4 vCPUs (AMD EPYC), summing to 18 s.", "VASP, SCAN relaxation in a fixed cell for the elastic constants, 2 runs (2 atoms, 11,492 k-points, 1 step): 65 to 79 s each on 16 vCPUs (AMD EPYC).", "VASP, SCAN relaxation in a fixed cell for the elastic constants, 2 runs (2 atoms, 11,492 k-points, 3 steps): 12 to 13 min each on 32 vCPUs (AMD EPYC).", "Together these used 14 vCPU-hours."]}}